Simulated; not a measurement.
{"material": "amorphous SiO₂/largely crystalline HfO₂ with an oxide layer of 50% Lu and 50% Nb, at 3.6×10¹⁴ cations/cm²", "family": "thinner and thicker dipole layers between amorphous silica and largely crystalline hafnia", "design": {"dopant": "Lu", "codopant": "Nb", "share": 50, "cations": 4}, "added_cations_1e14_per_cm2": {"Lu": 1.81, "Nb": 1.81}, "method": "Learned potentials made this structure. NEP89 quenched the two films, and PET-MAD relaxed them, and then, with every mass set to 25 u, melted the middle of the stack at 5000 K, held it at 3200 K for 4.5 ps, cooled it to 1400 K in 9 ps and then to 100 K, and relaxed it. r²SCAN at 500 eV (PAW, Γ point, dipole correction) then relaxed it for up to 12 steps, towards 0.12 eV/Å. Atoms tagged 0 stayed where the potentials put them, and those tagged 2 moved as one body. The undoped stacks' and crystalline oxides' values were calculated beforehand in the DFT code, with the same PAW files. A threshold shift is the vacuum step of a blank, which is the same stack with a layer of HfO₂, less this stack's. The blank's layer has as many cations as this one. What HSE06 adds to the blank is taken from a blank with eight. No cell was tested for whether bonds still join the silica to the hafnia.", "check_against_measurements": "At this dose the method failed its check. With La, Al and Y, mean shifts from the blank were 0.165 V off, where predicting no shift gives 0.166, though the three came out in the measured order. From the stack with no layer, which wasn't the check's zero, they were 0.05 V off. The measured values were interpolated or scaled from other doses, and the other elements and quantities are unchecked at this one. No measured shift was compared for Lu. No measured shift was compared for Nb.", "limits": "There is no silicon channel, gate metal or fixed charge, and the layer was put at the interface by hand. The potentials have no explicit long-range electrostatics. PET-MAD's energies favour large dipoles more than r²SCAN's do, so it probably exaggerates differences between layers. The slab's free faces can set its gap. The melt's height is fixed by an assumed volume for each oxide, which the added thickness mostly repeats.", "note": "This is one small glass. Its step scatters from glass to glass by 0.6 to 1.2 V, depending on the layer, so only the mean of many is a prediction. A state's shares are as the DFT code divides it among the atoms, and another division would give other shares.", "zero_of_the_shifts": "The blank only adds HfO₂ to HfO₂, which should shift nothing, yet its vacuum step lies 0.21 ± 0.05 V from that of the stack with no layer, for an unknown cause. So the zero of these shifts is unsure by about that much, and those from the blank were mostly more negative than the measured ones. This layer's mean shift is negative from the blank and positive from the stack with no layer, so the calculation doesn't show which way it moves a threshold.", "threshold_shift_of_all_cells_V": {"mean": -0.045, "standard_error": 0.076, "cells": 127, "mean_from_the_stack_with_no_layer": 0.175}, "r2SCAN": {"vacuum_step_hafnia_less_silica_eV": -1.854, "slab_gap_eV": 3.271, "highest_filled_state_shares": {"Si": 0.03, "O": 0.83, "Hf": 0.0, "Lu": 0.13, "Nb": 0.0}, "lowest_empty_state_shares": {"Si": 0.02, "O": 0.3, "Hf": 0.02, "Lu": 0.0, "Nb": 0.66}, "threshold_shift_V": 0.622, "largest_force_left_eV_per_angstrom": 0.085, "dopants": {"Lu": {"effective_coordination_number": 3.82, "oxygen_bond_angstrom": 2.104, "share_of_its_oxygens_on_Si": 0.88, "share_of_its_oxygens_on_Hf": 0.38}, "Nb": {"effective_coordination_number": 4.29, "oxygen_bond_angstrom": 1.908, "share_of_its_oxygens_on_Si": 0.67, "share_of_its_oxygens_on_Hf": 0.44}}, "Si_O_Si_bridges": 39, "oxygens_on_one_Si": 18, "O_O_bonds": 0}, "structure_from_the_learned_potentials": {"cell_angstrom": [10.5, 10.5, 28.0], "elements": "Si Si O O Si O Si O Si Si O O O O O O Si O O Si O O Si O O O O O Si O O O O Si O O Si Si O O Si O Si Si O O Si Si O O O O O O Si O O O O O O O Si O O Si O Si Si O O Si O O O Hf Hf O Hf Hf O Hf Hf O O O O O O Hf O O O O O O O O O Hf Hf O O O Hf Hf O O O Hf O O O O Hf O Hf O O Hf Hf O Hf Hf Hf Hf O O O O O Hf O Hf O O O O O Hf O O O Hf O O O O O Lu O Nb Lu O O Nb", "tags": "101011110001111000100001101100000001100111100011101010011100011000010001112212221112122122111221222121121112122221211122121121211122221121211122111111111111", "positions_angstrom": [[9.974, 4.997, 10.748], [3.743, 7.962, 6.124], [9.792, 8.915, 13.338], [6.683, 7.696, 8.019], [7.298, 5.806, 11.684], [1.269, 7.922, 9.42], [6.507, 0.182, 12.078], [2.694, 5.604, 9.178], [7.82, 4.75, 7.177], [2.595, 2.684, 7.454], [5.491, 1.182, 6.291], [1.508, 3.648, 14.212], [6.066, 5.0, 12.409], [8.961, 0.946, 14.352], [7.458, 9.465, 12.523], [7.615, 5.301, 8.696], [2.109, 6.927, 8.434], [10.08, 1.79, 8.29], [6.475, 6.612, 10.495], [6.416, 6.373, 8.904], [4.412, 10.348, 8.253], [3.906, 3.559, 7.773], [4.159, 0.345, 6.716], [6.127, 10.253, 10.567], [5.244, 0.4, 13.135], [9.396, 4.462, 7.014], [3.513, 3.754, 12.582], [4.161, 1.271, 10.459], [6.806, 7.455, 6.408], [1.114, 6.364, 7.302], [6.284, 1.548, 8.787], [2.072, 2.208, 8.89], [2.573, 7.153, 5.272], [4.028, 4.717, 8.894], [5.128, 5.672, 8.241], [0.045, 3.81, 9.825], [10.126, 7.834, 9.5], [6.64, 1.864, 7.222], [7.368, 5.939, 6.152], [3.635, 6.149, 12.134], [2.047, 2.079, 14.447], [8.453, 4.739, 11.285], [8.687, 8.475, 12.208], [9.496, 8.738, 6.48], [3.752, 9.564, 5.824], [1.523, 3.654, 6.78], [7.892, 2.079, 13.83], [0.496, 2.282, 9.495], [4.571, 4.233, 10.33], [0.493, 5.216, 5.084], [8.105, 6.977, 12.481], [6.892, 3.44, 6.945], [0.897, 1.614, 15.483], [9.544, 8.254, 8.041], [1.056, 6.641, 5.71], [9.859, 6.284, 9.791], [9.398, 8.627, 10.736], [0.656, 1.498, 10.845], [3.296, 7.754, 7.689], [2.926, 1.389, 6.563], [8.011, 1.134, 6.824], [3.538, 1.952, 15.192], [4.535, 4.83, 11.857], [10.473, 7.84, 5.527], [5.292, 7.533, 5.792], [9.605, 1.288, 6.796], [10.063, 10.273, 6.414], [5.195, 0.586, 9.501], [0.107, 3.94, 6.076], [7.954, 8.522, 5.937], [10.096, 2.412, 5.688], [0.686, 7.124, 15.657], [3.149, 2.48, 18.558], [5.64, 9.614, 15.466], [1.892, 3.987, 21.099], [8.612, 0.486, 22.48], [6.972, 2.353, 17.6], [4.61, 7.492, 20.905], [3.365, 0.488, 22.49], [6.026, 2.238, 21.38], [8.546, 3.501, 13.967], [1.872, 9.129, 17.632], [1.45, 1.913, 17.461], [9.862, 3.99, 20.894], [0.443, 2.106, 19.216], [9.861, 0.489, 20.898], [4.661, 2.242, 22.856], [3.361, 7.995, 17.04], [4.611, 0.492, 20.902], [0.778, 5.738, 21.38], [8.247, 3.97, 16.989], [8.491, 8.949, 18.543], [8.451, 2.339, 19.008], [9.86, 7.49, 20.895], [1.891, 7.49, 21.1], [3.218, 9.244, 19.209], [9.909, 2.241, 22.854], [7.469, 9.239, 22.904], [7.468, 5.734, 22.909], [6.824, 9.416, 17.188], [6.026, 9.238, 21.382], [0.887, 8.793, 15.453], [5.467, 0.903, 17.121], [2.218, 2.239, 22.916], [9.876, 7.386, 18.85], [9.394, 0.359, 18.812], [5.62, 4.027, 17.272], [2.219, 9.239, 22.915], [5.738, 9.435, 18.969], [3.363, 7.488, 22.492], [7.14, 0.488, 21.089], [4.611, 3.996, 20.905], [1.891, 0.488, 21.102], [0.474, 3.722, 17.185], [0.778, 2.238, 21.384], [5.72, 2.24, 19.263], [6.905, 5.597, 17.558], [3.372, 5.793, 18.703], [9.91, 9.235, 22.855], [8.615, 7.485, 22.481], [9.726, 4.016, 18.741], [7.468, 2.236, 22.903], [4.262, 0.553, 18.772], [4.38, 7.547, 18.633], [0.777, 9.238, 21.383], [2.098, 5.321, 13.141], [7.141, 3.988, 21.09], [2.818, 0.365, 17.284], [5.872, 5.687, 19.256], [0.501, 9.156, 19.282], [7.138, 7.486, 21.096], [3.363, 3.988, 22.491], [9.91, 5.736, 22.851], [8.614, 3.986, 22.479], [0.414, 5.65, 19.351], [0.18, 0.198, 17.312], [4.66, 5.739, 22.866], [7.979, 0.617, 17.302], [2.218, 5.739, 22.911], [4.298, 4.114, 18.856], [8.487, 9.03, 15.789], [8.536, 5.863, 18.634], [4.662, 9.241, 22.861], [6.024, 5.736, 21.388], [0.526, 5.273, 11.972], [6.166, 7.408, 17.228], [6.645, 1.959, 14.982], [1.84, 6.43, 14.759], [2.161, 1.116, 13.205], [2.614, 2.008, 11.444], [7.318, 1.584, 12.383], [5.106, 0.805, 14.993], [10.002, 4.152, 15.282], [9.865, 6.24, 15.393], [0.712, 7.314, 17.311], [9.806, 9.883, 14.967]]}, "structure_after_r2SCAN": {"cell_angstrom": [10.5, 10.5, 28.0], "elements": "Si Si O O Si O Si O Si Si O O O O O O Si O O Si O O Si O O O O O Si O O O O Si O O Si Si O O Si O Si Si O O Si Si O O O O O O Si O O O O O O O Si O O Si O Si Si O O Si O O O Hf Hf O Hf Hf O Hf Hf O O O O O O Hf O O O O O O O O O Hf Hf O O O Hf Hf O O O Hf O O O O Hf O Hf O O Hf Hf O Hf Hf Hf Hf O O O O O Hf O Hf O O O O O Hf O O O Hf O O O O O Lu O Nb Lu O O Nb", "tags": "101011110001111000100001101100000001100111100011101010011100011000010001112212221112122122111221222121121112122221211122121121211122221121211122111111111111", "positions_angstrom": [[9.946, 4.893, 10.739], [3.743, 7.962, 6.124], [9.753, 8.652, 13.351], [6.683, 7.696, 8.019], [7.276, 5.633, 11.643], [1.259, 7.916, 9.414], [6.385, -0.192, 12.043], [2.702, 5.613, 9.18], [7.82, 4.75, 7.177], [2.595, 2.684, 7.454], [5.491, 1.182, 6.291], [1.419, 2.958, 14.088], [6.043, 4.85, 12.395], [8.71, 0.401, 14.538], [7.356, 9.11, 12.462], [7.615, 5.301, 8.696], [2.109, 6.927, 8.434], [10.08, 1.79, 8.29], [6.466, 6.535, 10.509], [6.416, 6.373, 8.904], [4.412, 10.348, 8.253], [3.906, 3.559, 7.773], [4.159, 0.345, 6.716], [6.075, 10.056, 10.484], [5.11, -0.149, 13.111], [9.396, 4.462, 7.014], [3.563, 3.407, 12.575], [4.254, 1.261, 10.486], [6.806, 7.455, 6.408], [1.114, 6.364, 7.302], [6.284, 1.548, 8.787], [2.072, 2.208, 8.89], [2.573, 7.153, 5.272], [4.028, 4.717, 8.894], [5.128, 5.672, 8.241], [0.057, 3.827, 9.712], [10.12, 7.793, 9.499], [6.64, 1.864, 7.222], [7.368, 5.939, 6.152], [3.507, 5.82, 12.321], [1.928, 1.387, 14.391], [8.411, 4.554, 11.199], [8.684, 8.253, 12.189], [9.496, 8.738, 6.48], [3.752, 9.564, 5.824], [1.523, 3.654, 6.78], [7.656, 1.521, 13.98], [0.505, 2.298, 9.48], [4.539, 4.201, 10.327], [0.493, 5.216, 5.084], [8.178, 6.727, 12.445], [6.892, 3.44, 6.945], [0.74, 0.885, 15.378], [9.544, 8.254, 8.041], [1.056, 6.641, 5.71], [9.886, 6.252, 9.88], [9.375, 8.563, 10.736], [0.597, 1.535, 10.852], [3.296, 7.754, 7.689], [2.926, 1.389, 6.563], [8.011, 1.134, 6.824], [3.332, 1.245, 15.272], [4.501, 4.607, 11.9], [10.473, 7.84, 5.527], [5.292, 7.533, 5.792], [9.605, 1.288, 6.796], [10.063, 10.273, 6.414], [5.228, 0.545, 9.488], [0.107, 3.94, 6.076], [7.954, 8.522, 5.937], [10.096, 2.412, 5.688], [0.451, 6.402, 15.671], [2.88, 1.664, 18.539], [5.456, 8.868, 15.377], [1.603, 3.127, 21.085], [8.322, -0.374, 22.467], [6.71, 1.532, 17.61], [4.321, 6.631, 20.891], [3.076, -0.372, 22.476], [5.736, 1.377, 21.366], [8.281, 2.957, 14.117], [1.63, 8.297, 17.636], [1.218, 1.124, 17.423], [9.573, 3.13, 20.88], [0.195, 1.211, 19.173], [9.572, -0.372, 20.884], [4.372, 1.381, 22.843], [3.121, 7.174, 17.025], [4.321, -0.369, 20.888], [0.489, 4.878, 21.366], [7.978, 3.145, 17.055], [8.233, 8.107, 18.496], [8.194, 1.5, 19.027], [9.57, 6.629, 20.881], [1.602, 6.63, 21.086], [2.956, 8.391, 19.21], [9.62, 1.38, 22.841], [7.18, 8.379, 22.89], [7.179, 4.874, 22.895], [6.584, 8.58, 17.125], [5.736, 8.378, 21.368], [0.669, 8.042, 15.482], [5.195, 0.079, 17.1], [1.929, 1.378, 22.902], [9.592, 6.567, 18.842], [9.144, -0.457, 18.792], [5.35, 3.196, 17.27], [1.93, 8.378, 22.901], [5.474, 8.598, 18.92], [3.074, 6.628, 22.478], [6.851, -0.372, 21.075], [4.322, 3.135, 20.891], [1.601, -0.372, 21.088], [0.211, 2.908, 17.165], [0.489, 1.377, 21.37], [5.44, 1.386, 19.258], [6.634, 4.765, 17.528], [3.118, 4.962, 18.689], [9.621, 8.374, 22.841], [8.325, 6.624, 22.467], [9.433, 3.202, 18.712], [7.178, 1.375, 22.89], [4.014, -0.286, 18.749], [4.138, 6.714, 18.609], [0.488, 8.377, 21.369], [2.025, 4.804, 13.192], [6.852, 3.128, 21.076], [2.542, -0.46, 17.292], [5.619, 4.847, 19.24], [0.216, 8.362, 19.257], [6.848, 6.626, 21.083], [3.074, 3.128, 22.477], [9.62, 4.875, 22.838], [8.324, 3.125, 22.466], [0.126, 4.803, 19.334], [-0.118, -0.57, 17.197], [4.371, 4.878, 22.852], [7.692, -0.212, 17.351], [1.928, 4.878, 22.897], [4.036, 3.285, 18.838], [8.316, 8.362, 15.746], [8.26, 5.062, 18.611], [4.373, 8.38, 22.847], [5.734, 4.875, 21.374], [0.465, 4.973, 12.028], [5.915, 6.584, 17.198], [6.387, 1.29, 15.086], [1.679, 5.671, 14.914], [2.174, 0.511, 13.105], [2.59, 1.698, 11.482], [7.142, 1.19, 12.478], [4.891, 0.07, 14.978], [9.941, 3.44, 15.211], [9.655, 5.512, 15.345], [0.443, 6.52, 17.328], [9.653, 9.354, 15.116]]}, "run_times": ["melt and quench of 2 cells with the learned potential PET-MAD, 64 runs (156 atoms): 2,317 to 8,830 s each on 4 vCPUs (AMD EPYC, Intel Xeon).", "r²SCAN relaxation, 128 runs (156 atoms): 82 to 700 s each on 16 vCPUs (AMD EPYC, Intel Xeon).", "HSE06 single point, 4 runs (156 atoms): 394 to 645 s each on 16 vCPUs (AMD EPYC, Intel Xeon)."]}